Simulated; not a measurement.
{"formula": "Ca2Au3Ga4Bi", "space_group": "P-4m2", "property": "orbital make-up of the electronic states", "method": {"name": "r²SCAN, with Löwdin's projections of the states", "program": "our DFT code", "known_error": "In our tests on 61 crystals, our DFT code and VASP agreed within 0.05 eV on a centre and 1 point on a share nine times in ten, but another choice of orbitals often changes a share by 10 to 60% of itself, and typically moves a centre by 0.1 eV, or by 0.3 for an early metal's d and 0.7 for a metal's p."}, "notes": ["Our DFT code projects the states on free atoms' orbitals, made orthogonal by Löwdin's method, and our own script averages over energy, so counts and shares are approximate.", "A shell's centre is the mean energy of the middle 80% of its filled states, over all its element's atoms, and its marks are the means around their 10% and 90% points. Its count includes its share of the bonds, so a formally empty shell has one too.", "Energies are from the Fermi level, and states are counted down to −12 eV, or −17 for Ga 4s, Ga 4p, Bi 6s and Bi 6p. A shell may have gaps between its marks, so its centre is a mean and needn't be a level. Weight in a distant band can pull a mark far out, and the centre too.", "Densities of states are of both spins, and are converged to about 5%, except beside narrow peaks and in dips. Those at the Fermi level are averaged over about 0.1 eV, so beside a steep edge they take in its tail.", "The rest of the states lies in shells that aren't named, such as most elements' outer s, or in no orbital, as between the atoms. Most metals' empty p shells aren't projected on, so their neighbours' counts and shares take in part of that weight.", "The empty d shell of Ca is projected on for the shares, and not for the counts.", "The d shell of Ca is wide enough to take in part of the neighbours' states, so its weight at the Fermi level can be too high.", "These states are calculated without spin–orbit coupling, which would split Au 5d and Bi 6p."], "values": {"filled_shells": {"Au 5d": {"electrons_per_atom": 9.6, "centre_eV": -5.19, "lower_mark_eV": -6.3, "upper_mark_eV": -3.8}, "Ga 4s": {"electrons_per_atom": 1.4, "centre_eV": -6.33, "lower_mark_eV": -9.4, "upper_mark_eV": -1.6}, "Ga 4p": {"electrons_per_atom": 2.5, "centre_eV": -3.2, "lower_mark_eV": -7.7, "upper_mark_eV": -0.5}, "Bi 6s": {"electrons_per_atom": 1.7, "centre_eV": -11.21, "lower_mark_eV": -12.8, "upper_mark_eV": -3.6}, "Bi 6p": {"electrons_per_atom": 3.3, "centre_eV": -4.07, "lower_mark_eV": -7.9, "upper_mark_eV": -1.0}}, "states_at_the_fermi_level_per_eV_per_atom": 0.31, "mean_states_per_eV_per_atom_in_ranges_from_the_fermi_level": {"−1.5 to 0 eV": 0.39, "−0.3 to 0 eV": 0.37, "0 to 0.3 eV": 0.32, "0 to 1.5 eV": 0.33}, "shares_at_the_fermi_level_percent": {"Ga 4p": 47, "Ca 3d": 19, "Au 5d": 7, "Bi 6p": 7, "Ga 4s": 6, "Bi 6s": 1, "the rest": 12}, "states_at_the_fermi_level_per_eV_per_atom_of_its_element": {"Ca 3d": 0.3, "Au 5d": 0.074, "Ga 4s": 0.049, "Ga 4p": 0.36, "Bi 6s": 0.043, "Bi 6p": 0.21}}, "structure": {"cell": {"a": 4.404, "c": 11.221}, "sites": [["Ca", "2g", 0, 0.5, 0.269], ["Au", "1a", 0, 0, 0], ["Au", "2g", 0, 0.5, 0.6242], ["Ga", "1c", 0.5, 0.5, 0.5], ["Ga", "1d", 0, 0, 0.5], ["Ga", "2g", 0, 0.5, 0.8447], ["Bi", "1b", 0.5, 0.5, 0]], "relaxed_in": "r²SCAN", "starting_structure": "a calculated one from the Alexandria database"}, "ground_state": {"method": "r²SCAN", "program": "our DFT code", "energy_above_hull_meV_per_atom": 82, "magnetic_order": "none"}, "notes_on_the_results": {"notes": ["Within 1.5 eV of the Fermi level the density of states, per eV and atom and averaged over about 0.1 eV, is highest (0.47) at −0.70 eV. Within 1.5 eV of the Fermi level it is lowest (0.23) at +0.70 eV."]}, "run_times": {"this_property": ["Our DFT code, r²SCAN single point with density of states, 2 runs (10 atoms, 256 k-points, 1,350-point k-mesh for the density of states): 36 to 40 s each on 16 vCPUs (AMD EPYC).", "Of these, the runs added for the analysis of the shells (methods run: r²SCAN) used 11 vCPU-minutes.", "Of these, the runs added for the analysis of the Fermi level (methods run: r²SCAN) used 9.6 vCPU-minutes.", "A calculation may also rest on runs that weren't added for it."]}}